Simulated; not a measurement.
{"formula": "K2Hg(CN)4", "space_group": "Fd-3m", "property": "the elastic constants, and the bulk, shear and Young's moduli", "method": {"name": "small strains, starting from the crystal as relaxed in LDA", "program": "our DFT code", "run_in": "LDA", "as_run": ["Our DFT code strained the relaxed crystal, in LDA."], "in_general": "The cell is strained slightly along each independent direction, its atoms are relaxed, and the elastic constants are read from the stresses, in the ground state's own method and magnetic order. The moduli are Hill's means for a dense polycrystal at 0 K. They say how a perfect crystal gives at first, and nothing of when it yields or breaks. Our DFT code, VASP or ABINIT gives the forces and stresses, and our own scripts fit the constants to them. Outside our DFT code they also relax the atoms, and they correct VASP's stress for its cutoff."}, "notes": ["Our DFT code strained the relaxed crystal, in LDA."], "structure": {"origin_choice": 2, "cell": {"a": 12.434}, "sites": [["K", "16c", 0, 0, 0], ["Hg", "8b", 0.375, 0.375, 0.375], ["C", "32e", 0.2761, 0.2761, 0.2761], ["N", "32e", 0.2222, 0.2222, 0.2222]], "relaxed_in": "LDA", "starting_structure": "a calculated one from the Materials Project"}, "values": {"bulk_modulus_in_GPa": 21, "shear_modulus_in_GPa": 3, "Young's_modulus_in_GPa": 8}, "notes_on_the_results": {"notes": ["Elastic constants in GPa (atoms relaxed under strains of about 1%): C₁₁ = 27.2, C₁₂ = 18.5, C₄₄ = 1.9.", "A polycrystal, by Hill's mean: bulk modulus 21.4 GPa, shear modulus 2.6 GPa, Young's modulus 7.6 GPa, Poisson's ratio 0.44."]}, "run_times": {"this_calculation": ["Our DFT code, LDA relaxation in a fixed cell for the elastic constants, 2 runs (22 atoms, 4×4×4 k-mesh, 5 steps): 10 to 22 s each on 16 vCPUs.", "Our DFT code, LDA relaxation in a fixed cell for the elastic constants (22 atoms, 4×4×4 k-mesh, 3 steps): 11 s on 4 vCPUs (AMD EPYC).", "Together these used 9.3 vCPU-minutes."]}}